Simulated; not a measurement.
{"formula": "CaAgCu2F8", "space_group": "I-4", "property": "orbital make-up of the electronic states", "method": {"name": "r²SCAN+U (U = 3 eV on Cu), with Löwdin's projections of the states", "program": "our DFT code", "known_error": "In our tests on eleven compounds of Cr to Ni, VASP's U, which acts on other orbitals than our DFT code's, gave the d states 1 to 9 points more of the valence edge, in one made the lowest empty state another band's, and moved the d states' centre up by up to 0.4 eV and the anion's p down by up to 0.6 in the five where those were compared, while another choice of orbitals often changes a share by 10 to 60% of itself."}, "notes": ["Our DFT code projects the states on free atoms' orbitals, made orthogonal by Löwdin's method, and our own script averages over energy, so counts and shares are approximate.", "A shell's centre is the mean energy of the middle 80% of its filled states, over all its element's atoms, and its marks are the means around their 10% and 90% points. Its count includes its share of the bonds, so a formally empty shell has one too.", "What a shell has below the lowest energy that is counted, as in the 2s bands of N, O and F, is left out, so its count can be short.", "Energies are from the valence-band top, and states are counted down to −12 eV. A shell may have gaps between its marks, so its centre is a mean and needn't be a level. Weight in a distant band can pull a mark far out, and the centre too.", "The U lowers the filled states of the shell that it acts on and raises the empty ones, so these figures depend on its size.", "The shares of the highest filled and the lowest empty state are means over any states that are degenerate with them. Those within 0.3 eV can differ, since a flatter band nearby can outweigh that state.", "The rest of the states lies in shells that aren't named, such as most elements' outer s, or in no orbital, as between the atoms. Most metals' empty p shells aren't projected on, so their neighbours' counts and shares take in part of that weight.", "The empty d shell of Ca is projected on for the shares, and not for the counts.", "The d shell of Ca is wide enough to take in part of the neighbours' states, so its weight in the filled states can be too high.", "The remaining notes are on the crystal's structure and ground state.", "r²SCAN+U can choose the wrong magnetic order, or give one to a crystal that really has none.", "Where Cu is beyond divalent, the gap and the moments can be false: r²SCAN with a U gave both to LaCuO₃, whose films are paramagnetic metals (Wang et al., arXiv:2504.07369, 2025)."], "caution": "The crystal's structure or ground state is in some doubt; see the notes after the results.", "structure": {"cell": {"a": 5.388, "c": 10.565}, "sites": [["Ag", "2a", 0, 0, 0], ["Ca", "2c", 0, 0.5, 0.25], ["Cu", "2b", 0, 0, 0.5], ["Cu", "2d", 0, 0.5, 0.75], ["F", "8g", 0.1612, 0.297, 0.4502], ["F", "8g", 0.163, 0.7894, 0.8032]], "relaxed_in": "r²SCAN+U (U = 3 eV on Cu)", "starting_structure": "a calculated one from the Alexandria database"}, "values": {"filled_shells": {"Ag 4d": {"electrons_per_atom": 9.3, "centre_eV": -1.8, "lower_mark_eV": -4.3, "upper_mark_eV": -0.3}, "Cu 3d": {"electrons_per_atom": 9.1, "centre_eV": -2.77, "lower_mark_eV": -5.0, "upper_mark_eV": -0.7}, "F 2p": {"electrons_per_atom": 5.7, "centre_eV": -2.54, "lower_mark_eV": -4.6, "upper_mark_eV": -0.7}}, "shares_within_0.3_eV_of_the_valence_band_top_percent": {"F 2p": 48, "Ag 4d": 35, "Cu 3d": 15, "the rest": 2}, "shares_within_0.3_eV_of_the_conduction_band_bottom_percent": {"Ag 4d": 62, "F 2p": 34, "Cu 3d": 2, "the rest": 2}, "shares_of_the_highest_filled_state_percent": {"Ag 4d": 45, "F 2p": 44, "Cu 3d": 9, "the rest": 2}, "shares_of_the_lowest_empty_state_percent": {"Ag 4d": 65, "F 2p": 31, "the rest": 4}, "other_spins_edge_below_the_valence_band_top_eV": 0.1, "other_spins_edge_above_the_conduction_band_bottom_eV": 1.78, "top_and_bottom_have_opposite_spins": false}, "ground_state": {"method": "r²SCAN+U", "program": "our DFT code", "energy_above_hull_meV_per_atom": 109, "magnetic_order": "ferrimagnetic", "kind_of_order_is_decided_in_this_method": false}, "notes_on_the_results": {"notes": ["The remaining notes are on the crystal's structure and ground state.", "The magnetic order is undecided, since the lowest states are too close to rank with confidence.", "The electrons with a U may settle in several states, and this is the lowest that a search found in this cell.", "The crystal has moments on Ag, which has no U, and in our tests on such compounds the gap in r²SCAN+U was typically a third of HSE06's."]}, "run_times": {"this_property": ["Our DFT code, r²SCAN+U single point with density of states, 2 runs (12 atoms, 6×6×6 k-mesh, 12×12×12 k-mesh for the density of states, spin-polarised): 53 to 64 s each on 16 vCPUs (AMD EPYC).", "Of these, the runs added for the analysis of the shells (methods run: r²SCAN+U) used 14 vCPU-minutes.", "Of these, the runs added for the analysis of the band edges (methods run: r²SCAN+U) used 17 vCPU-minutes.", "A calculation may also rest on runs that weren't added for it."]}}